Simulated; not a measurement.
{"property": "core-level binding energies and their shifts (XPS)", "surface": "bare monoclinic HfO₂(-111)", "species": "PCl3 (phosphorus trichloride), after a reaction on the surface. It is split into Cl2P (bonded to the surface's Hf and O) and Cl (bonded to the surface's Hf). Within the adsorbate 1 P–Cl bond opened.", "structure_from": "r²SCAN+rVV10 in our DFT code relaxed it, after a search with a learned potential. That search was for the whole adsorbate and met this product on the way, so other products may lie lower, and the barrier to it wasn't calculated. In that functional it lies at -3.11 eV from the clean slab and the free adsorbate.", "series": ["Core levels of the products of the adsorption of the compounds MCl3 on bare monoclinic HfO₂(-111), changing the central atom M", "Core levels of the products of the adsorption of PCl3 on bare oxides, changing the oxide", "Core levels of the products of the adsorption of PCl3 on monoclinic HfO₂(-111), changing how the surface is ended"], "slab": "The slab was cut from the bulk crystal, with 3 trilayers, of which the lowest is held. Its back is bare and relaxed. Here its cell has 72 O, 36 Hf, P and 3 Cl in all, on 1.31 nm², which makes 0.76 of the added species per nm².", "definition": "A binding energy is the energy that takes one electron out of that atom's core shell, with the other electrons relaxed and the nuclei held, as in the main line of an X-ray photoelectron spectrum (XPS). It counts from the clean face's vacuum level, with the substrate's own lines held where they are on the clean face, as spectra are aligned in practice. A measured spectrum counts from the sample's Fermi level, and so lies several eV lower, so it's the distances between the lines here, the substrate's included, that compare with one. A shift is this line less the other, so that a positive one is a higher binding energy. Its initial-state part is the change in the depth of the shell's Kohn–Sham level without a hole, and its final-state part is the rest, which is negative where the hole is better screened. Satellites, multiplets and vibrations are left out.", "method": "Plane-wave PAW DFT in VASP 6.6.1, in r²SCAN, HSE06 and PBEsol, all on that one structure, with a cutoff of 450 eV, real-space projectors, Gaussian smearing of 0.05 eV, the Γ point, and the Coulomb kernel cut off across the vacuum. The PAW files are O, Hf_sv_GW, P_GW and Cl_GW. Each energy is the difference of two self-consistent total energies, with and without the hole (ΔSCF). The hole is spherical and has no spin, and the rest of the core is frozen. The runs have no spin. The electron leaves the slab. Our own classical correction turns the thin slab, with a hole in every cell, into a thick solid with one hole. It treats the hole as a charge in a layered dielectric (after Komsa and Pasquarello, Phys. Rev. Lett. 110, 095505, 2013), whose permittivity is the slab's own answer to a field in r²SCAN. With a hole the bands' fillings are held, with few or no empty bands, so VASP's warnings of too few bands and of their order are expected. The energy is minimised until a step gains under 3 meV, or for at most 16 steps (twice, if those still gain over 30), in PBEsol from the ground state's orbitals, and then in each other functional from the last one's. That aims at the state which grows out of the ground state, though where the hole pulls an empty level down, electrons can drift into it. Charges are Bader's, from critic2, and count the hole's own. They're only a rough guide to a shift, since a hole makes its atom's basin swell, and the border between two atoms of one element moves easily. So a species' gain of Bader electrons overstates what the hole draws from the slab, most of all where its atom is bonded to the surface. A bond here is a distance within about 0.4 Å of the sum of two covalent radii.", "scale": "The calculation gives only differences, so each functional is made to match one measured line of each element, which no shift depends on: P 2p3/2 at 137.04 eV in PH3 gas (our estimate from the 136.87 eV of Perry et al., 1974, on a later calibration); Cl 2p3/2 at 207.39 eV in HCl gas (as given by Beach, 1985); Hf 4f7/2 at 14.2 eV from the Fermi level in hafnium (as given by the X-Ray Data Booklet), with HSE06 made to match r²SCAN on HfCl4 gas instead; O 1s at 539.9 eV in H2O gas (as given by Ozaki et al., 2016). ", "known_errors": "Our lab check was on OH, water and small molecules on oxides, half of them on TiO₂. r²SCAN missed 14 measured shifts between two lines of one element in one sample by 0.30 eV on average, or 11% of their mean size (HSE06 by 0.31 eV and PBEsol by 0.29 eV), and by 1.1 at most, and had the right sign in 14 of the 14 of 0.2 eV or more. It missed 4 distances between lines of unlike elements by 0.34 eV on average, or 0.16% (HSE06 by 0.26 eV and PBEsol by 0.53 eV), and by 0.5 at most. That met our own marks. It had no case like this one, with such a species on this sort of substrate, so these values' errors may be larger. A transition metal's own line in a compound is less sure: r²SCAN missed 6 measured shifts of Ti, Cr, Fe and Co between gases by 0.45 eV on average, or 18% (HSE06 by 0.30 eV). The scale of Hf is set in a metallic crystal, and carries over to other materials less well. On such scales r²SCAN's binding energies of gases were off from measurements by -0.1 to +0.1 eV for Sn, -1.2 to -0.3 eV for Ti, -1.1 to -0.3 eV for Cr, +0.3 to +0.4 eV for Fe and +0.2 to +0.9 eV for Co (at most 0.3%), and no other element was tested. A distance between such a line and another element's has that error too, and shifts between like compounds should be surer. On the molecules by which we chose the PAW files, r²SCAN's shifts differed on average from those of all-electron PySCF, whose whole core relaxes, by 0.25 eV for P (7%; 6 molecules; 0.10 eV in the final-state part alone), 0.09 eV for Cl (3%; 7 molecules; 0.03 eV in the final-state part alone), 0.04 eV for Hf (2%; 3 molecules; 0.25 eV in the final-state part alone) and 0.03 eV for O (2%; 8 molecules; 0.05 eV in the final-state part alone). In tests on a few insulators and semiconductors, a line moved by 0.03 eV on average and 0.16 at most with the holes twice as far apart, at the same coverage (21 holes, in PBEsol); by 0.03 eV on average and 0.10 at most with a thicker slab (9 holes, in PBEsol); by 0.01 eV on average and 0.08 at most with a finer k-mesh (15 holes, in PBEsol); by 0.03 eV on average and 0.13 at most with a cutoff of 600 eV and exact projectors (9 holes, in r²SCAN). Between our thin slabs of one compound, the distance of the substrate's own lines from each other varies by up to about 0.4 eV (0.7 in SrTiO₃). No shift of a surface species from a free molecule was checked against measurements, and such a one also has the error of the face's vacuum level. The lines are for this coverage, and include the field of the species in the other cells. In three PBEsol tests outside metals, a quarter of the coverage moved a line by 0.14 to 0.37 eV, or 14 to 27% of the species' change to the vacuum level. A line also depends on its structure: bonds 0.02 Å shorter moved one molecule's Hf 4f by 0.22 eV.", "substrate": {"about": "Its own lines are of a hole on one atom near the clean slab's middle, which is only 4 Å under its outermost atoms, moved by their initial-state shifts to the mean of that element's atoms there.", "binding_energy_eV": {"Hf 4f7/2": {"r²SCAN": 21.57, "HSE06": 21.54, "PBEsol": 21.24}, "O 1s": {"r²SCAN": 535.48, "HSE06": 535.48, "PBEsol": 535.65}}, "standard_deviation_of_those_atoms'_levels_in_r²SCAN_eV": {"Hf": 0.1, "O": 0.33}, "electronic_permittivity_in_the_slab's_middle_in_r²SCAN": 4.5, "change_of_the_vacuum_level_from_the_clean_face's_in_r²SCAN_eV": 0.08}, "lines": [{"line": "P 2p3/2", "atom": "P1", "which_is": "P in Cl2P, bonded to 2 Cl, and to O of the surface", "atoms_like_it_with_itself": 1, "bond_lengths_ang": {"Cl": [2.18, 2.19], "surface O": [1.56]}, "height_over_the_clean_face's_outermost_heavy_atom_ang": 1.6, "binding_energy_eV": {"r²SCAN": 138.58, "HSE06": 138.88, "PBEsol": 138.37}, "shifts": [{"from": "free PCl3's P bonded to 3 Cl", "eV": {"r²SCAN": -1.28, "HSE06": -1.11, "PBEsol": -1.36}, "initial-state_part_in_r²SCAN_eV": 0.11, "final-state_part_in_r²SCAN_eV": -1.39}], "in_r²SCAN": {"bader_charge_without_and_with_the_hole_e": [1.77, 1.51], "species'_gain_of_bader_electrons_with_the_hole": 0.51, "correction_for_the_hole's_images_already_included_eV": 2.51}}, {"line": "Cl 2p3/2", "atom": "Cl2", "which_is": "Cl, bonded to 2 Hf of the surface", "atoms_like_it_with_itself": 1, "bond_lengths_ang": {"surface Hf": [2.62, 2.94]}, "height_over_the_clean_face's_outermost_heavy_atom_ang": 0.9, "binding_energy_eV": {"r²SCAN": 203.5, "HSE06": 203.5, "PBEsol": 203.58}, "shifts": [{"from": "free PCl3's Cl bonded to P", "eV": {"r²SCAN": -2.89, "HSE06": -2.89, "PBEsol": -2.8}, "initial-state_part_in_r²SCAN_eV": -1.46, "final-state_part_in_r²SCAN_eV": -1.43}], "in_r²SCAN": {"bader_charge_without_and_with_the_hole_e": [-0.7, 0.01], "species'_gain_of_bader_electrons_with_the_hole": 0.23, "correction_for_the_hole's_images_already_included_eV": 2.43}}, {"line": "Cl 2p3/2", "atom": "Cl3", "which_is": "Cl in Cl2P, bonded to P, and to Hf of the surface", "atoms_like_it_with_itself": 2, "bond_lengths_ang": {"P": [2.18], "surface Hf": [2.85]}, "height_over_the_clean_face's_outermost_heavy_atom_ang": 1.6, "binding_energy_eV": {"r²SCAN": 204.93, "HSE06": 204.95, "PBEsol": 204.89}, "shifts": [{"from": "free PCl3's Cl bonded to P", "eV": {"r²SCAN": -1.47, "HSE06": -1.45, "PBEsol": -1.49}, "initial-state_part_in_r²SCAN_eV": -0.02, "final-state_part_in_r²SCAN_eV": -1.45}], "in_r²SCAN": {"bader_charge_without_and_with_the_hole_e": [-0.51, 0.09], "species'_gain_of_bader_electrons_with_the_hole": 0.23, "range_of_the_like_atoms'_initial-state_shifts_from_this_one_eV": [0.0, 0.14], "correction_for_the_hole's_images_already_included_eV": 2.56}}, {"line": "Hf 4f7/2", "atom": "Hf4", "which_is": "surface Hf bonded to 6 O, and to Cl of the species", "atoms_like_it_with_itself": 4, "bond_lengths_ang": {"O": [2.04, 2.13, 2.14, 2.17, 2.18, 2.19], "species Cl": [2.62]}, "height_over_the_clean_face's_outermost_heavy_atom_ang": -1.3, "binding_energy_eV": {"r²SCAN": 21.71, "HSE06": 21.68, "PBEsol": 21.37}, "shifts": [{"from": "the substrate's own line", "eV": {"r²SCAN": 0.14, "HSE06": 0.15, "PBEsol": 0.13}, "initial-state_part_in_r²SCAN_eV": 0.12, "final-state_part_in_r²SCAN_eV": 0.02}], "in_r²SCAN": {"bader_charge_without_and_with_the_hole_e": [2.63, 2.74], "range_of_the_like_atoms'_initial-state_shifts_from_this_one_eV": [-0.27, 0.22], "correction_for_the_hole's_images_already_included_eV": 2.22}}, {"line": "O 1s", "atom": "O5", "which_is": "surface O bonded to 2 Hf, and to P of the species", "atoms_like_it_with_itself": 1, "bond_lengths_ang": {"Hf": [2.22, 2.33], "species P": [1.56]}, "height_over_the_clean_face's_outermost_heavy_atom_ang": 0.1, "binding_energy_eV": {"r²SCAN": 537.57, "HSE06": 537.55, "PBEsol": 537.58}, "shifts": [{"from": "the substrate's own line", "eV": {"r²SCAN": 2.08, "HSE06": 2.06, "PBEsol": 1.93}, "initial-state_part_in_r²SCAN_eV": 1.48, "final-state_part_in_r²SCAN_eV": 0.6}], "in_r²SCAN": {"bader_charge_without_and_with_the_hole_e": [-1.47, -0.88], "correction_for_the_hole's_images_already_included_eV": 2.44}}], "agreement_of_the_functionals": {"shifts_whose_sign_they_agree_on": 5, "shifts_whose_sign_they_disagree_on": 0, "their_mean_span": "0.11 eV, or 7% of the shifts' mean size"}, "clean_face's_top_atoms'_binding_energies_in_r²SCAN_eV": ["O bonded to 2 Hf, 0.0 Å deep: 534.35", "Hf bonded to 6 O, 1.4 Å deep: 21.67", "O bonded to 3 Hf, 0.5 Å deep: 535.17", "Hf bonded to 7 O, 1.4 Å deep: 21.33", "O bonded to 4 Hf, 2.2 Å deep: 535.37", "O bonded to 3 Hf, 1.0 Å deep: 535.04", "O bonded to 3 Hf, 2.5 Å deep: 535.28"], "structure": {"about": "In Å, with z along the outward normal. The atoms with lines are numbered, and the rest of the species and the slab's nearest atoms follow.", "cell_ang": [[11.87, 0.0, 0.0], [-4.945, 11.033, 0.0], [0.0, 0.0, 21.0]], "atoms": ["P1 0.00 0.00 0.00", "Cl2 1.94 -2.41 -0.70", "Cl3 -1.27 -1.77 -0.04", "Hf4 1.27 -3.56 -2.96", "O5 0.24 0.43 -1.48", "Cl -1.61 1.46 0.27", "O -0.66 -4.08 -2.54", "O 1.62 -5.57 -3.55", "O 2.49 -2.01 -3.78", "O 3.30 -4.11 -2.42", "O 0.06 -1.74 -3.06", "O 0.86 -3.66 -5.11", "Hf 1.43 -0.24 -3.23", "Hf -1.45 1.61 -2.56", "O -0.33 0.84 -4.04", "Hf -1.90 -2.35 -2.76", "O 0.02 3.14 -2.47", "O -2.50 -0.24 -2.26", "Hf 4.29 -2.14 -2.43", "O 3.18 -0.16 -2.14", "O 2.49 -7.58 -2.11", "O 2.31 1.76 -3.59", "Hf 1.98 -5.50 -5.63", "Hf 2.16 -2.10 -5.91", "O -3.11 -3.92 -2.08", "Hf 3.73 -6.07 -2.80", "O 3.27 -3.93 -5.83"]}, "run_times": ["the ground state of a slab in VASP, in PBEsol and then r²SCAN and then HSE06, with its answer to a field (112 atoms): 3,664 s on 16 vCPUs (AMD EPYC).", "a core hole of a slab in VASP, in PBEsol and then r²SCAN and then HSE06, 5 runs (112 atoms): 1,812 to 3,244 s each on 16 vCPUs (AMD EPYC, Intel Xeon)."]}